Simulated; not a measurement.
{"formula": "Na3PdBr6", "space_group": "R-3", "property": "orbital make-up of the electronic states", "method": {"name": "r²SCAN+rVV10, with Löwdin's projections of the states", "program": "our DFT code", "known_error": "In our tests on 61 crystals, our DFT code and VASP agreed within 0.05 eV on a centre and 1 point on a share nine times in ten, but another choice of orbitals often changes a share by 10 to 60% of itself, and typically moves a centre by 0.1 eV, or by 0.3 for an early metal's d and 0.7 for a metal's p."}, "notes": ["Our DFT code projects the states on free atoms' orbitals, made orthogonal by Löwdin's method, and our own script averages over energy, so counts and shares are approximate.", "A shell's centre is the mean energy of the middle 80% of its filled states, over all its element's atoms, and its marks are the means around their 10% and 90% points. Its count includes its share of the bonds, so a formally empty shell has one too.", "Energies are from the Fermi level, and states are counted down to −12 eV, or −17 for Br 4p. A shell may have gaps between its marks, so its centre is a mean and needn't be a level. Weight in a distant band can pull a mark far out, and the centre too.", "Densities of states are of both spins, and are converged to about 5%, except beside narrow peaks and in dips. Those at the Fermi level are averaged over about 0.1 eV, so beside a steep edge they take in its tail.", "The rest of the states lies in shells that aren't named, such as most elements' outer s, or in no orbital, as between the atoms. Most metals' empty p shells aren't projected on, so their neighbours' counts and shares take in part of that weight.", "These states are calculated without spin–orbit coupling, which would split Br 4p.", "The remaining notes are on the crystal's structure and ground state.", "Without a U, r²SCAN+rVV10 can turn an insulating oxide or halide with moments into a metal.", "r²SCAN+rVV10 can give a metal moments that are too large, or that the real one lacks, and can choose the wrong order."], "caution": "The crystal's structure or ground state is in some doubt; see the notes after the results.", "structure": {"cell": {"a": 11.57, "c": 14.348}, "sites": [["Na", "18f", 0.059, 0.4694, 0.3737], ["Pd", "3a", 0, 0, 0], ["Pd", "3b", 0, 0, 0.5], ["Br", "18f", -0.0051, 0.1825, 0.8972], ["Br", "18f", 0.059, 0.1991, 0.3955]], "relaxed_in": "r²SCAN+rVV10", "starting_structure": "a calculated one from the Alexandria database"}, "values": {"filled_shells": {"Pd 4d": {"electrons_per_atom": 8.6, "centre_eV": -3.38, "lower_mark_eV": -4.9, "upper_mark_eV": -1.4}, "Br 4p": {"electrons_per_atom": 5.5, "centre_eV": -2.51, "lower_mark_eV": -4.4, "upper_mark_eV": -1.4}}, "states_at_the_fermi_level_per_eV_per_atom": 0.55, "mean_states_per_eV_per_atom_in_ranges_from_the_fermi_level": {"−1.5 to 0 eV": 0.41, "−0.3 to 0 eV": 0.31, "0 to 0.3 eV": 0.29, "0 to 1.5 eV": 0.2}, "shares_at_the_fermi_level_percent": {"Br 4p": 65, "Pd 4d": 31, "the rest": 4}, "states_at_the_fermi_level_per_eV_per_atom_of_its_element": {"Pd 4d": 1.72, "Br 4p": 0.6}}, "ground_state": {"method": "r²SCAN+rVV10", "program": "our DFT code", "energy_above_hull_meV_per_atom": 67, "magnetic_order": "ferromagnetic"}, "notes_on_the_results": {"notes": ["Within 1.5 eV of the Fermi level the density of states, per eV and atom and averaged over about 0.1 eV, is highest (2.27) at −1.45 eV. It stays above half of that from −2.53 to −1.27 eV, which reaches beyond those 1.5 eV. Within 1.5 eV of the Fermi level it is lowest (0.000) at the upper end of that range.", "The remaining notes are on the crystal's structure and ground state.", "The Pd ions lie on a symmetry axis and, by a rough count from the net moment, may have their d level partly filled. Uniform strains that split it led to no clearly lower state, but no run started from a Jahn–Teller distortion that alternates from ion to ion. So r²SCAN+rVV10 could have missed a gap that needs such a distortion, or an order of the orbitals or charges."]}, "run_times": {"this_property": ["Our DFT code, r²SCAN+rVV10 single point with density of states (20 atoms, 5×5×5 k-mesh, 8×8×8 k-mesh for the density of states, spin-polarised): 2.1 min on 16 vCPUs (Intel Xeon)."]}}